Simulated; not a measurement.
{"formula": "Mn2TaSi", "space_group": "Fm-3m", "property": "magnetic ground state among collinear orders", "method": {"name": "r²SCAN", "program": "dft", "known_error": "On metals of V to Ni other than oxides and halides in our tests, it told rightly whether a magnet has a net moment or is an antiferromagnet in 82 of 96, made strong magnets' net moments 14% too large on average, and gave moments to 13 of 22 that have no magnetic order. Its competing phases and elements may have used any of our builds. Put on one zero, their energies agreed within 0.13 meV per atom in nine of ten, but about one magnetic run in fifty ended in another state."}, "notes": ["The moments are spins alone, and a site's is that within a sphere whose radius is about 0.4 of its atom's shortest bond.", "The values with spin–orbit coupling rest on a further run, with no atom moved and the spins started along c. All the others leave it out.", "r²SCAN can give a metal moments that are too large, or that the real one lacks, and can choose the wrong order."], "caution": "Some of these results are doubtful; see the notes after them.", "values": {"magnetic_order": "ferromagnetic", "kind_of_order_is_decided_in_this_method": true, "net_moment_μB_per_formula_unit": 1.0, "magnetisation_T": 0.24, "site_moments_μB": {"Mn": 0.65, "Ta": -0.18, "Si": -0.03}, "spin_polarisation_at_fermi_level_percent": -100, "whole_band_gap_of_the_insulating_spin_eV": 0.83, "with_spin_orbit": {"sizes_of_spin_moments_μB": {"Mn": 0.64, "Ta": 0.17}, "net_spin_moment_μB_per_formula_unit": 1.0}, "without_it_on_the_same_k_points": {"sizes_of_spin_moments_μB": {"Mn": 0.65, "Ta": 0.18}, "net_spin_moment_μB_per_formula_unit": 1.0}, "list_of_orders": [{"order": "parallel spins", "energy_meV_per_magnetic_atom": 0}, {"order": "spins opposed in 1/6 of the Mn–Mn pairs at 2.91 Å", "energy_meV_per_magnetic_atom": 21}, {"order": "spins opposed in half of the Mn–Mn pairs at 2.91 Å", "energy_meV_per_magnetic_atom": 44}, {"order": "spins opposed in 2/3 of the Mn–Mn pairs at 2.91 Å", "energy_meV_per_magnetic_atom": 45}]}, "structure": {"cell": {"a": 5.83}, "sites": [["Mn", "8c", 0.25, 0.25, 0.25], ["Ta", "4a", 0, 0, 0], ["Si", "4b", 0.5, 0.5, 0.5]], "relaxed_in": "r²SCAN", "starting_structure": "a calculated one from the Alexandria database"}, "ground_state": {"method": "r²SCAN", "program": "dft", "energy_above_hull_meV_per_atom": 171}, "notes_on_the_results": {"notes": ["By their coarse meshes of k-points, the list's energies can be several meV off.", "The polarisation is averaged over about 0.1 eV, and is negative since it favours the minority spin.", "This is the lowest state found from 13 collinear starts. The list's distances and energies, per Mn, are from rougher runs with fewer k-points, on the structure relaxed from parallel spins. With the two compared states relaxed and with the full k-points, the best other state of short period (spins opposed in 2/3 of the pairs at 2.91 Å) lies 40 meV per Mn higher. An order that turns over less often, as with two layers up and two down, or unevenly, as with one spin in four, lies closer to parallel spins, at +18.0 meV per Mn with the full k-points, but isn't counted as the best other state. The list leaves out further states, from +46 up.", "It is a half-metal, with its gap in the majority spin."]}}